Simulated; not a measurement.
{"formula": "TeSe3O", "space_group": "P1", "property": "lattice thermal conductivity", "of": {"temperature_K": 600}, "method": {"name": "the phonons' Boltzmann equation with three-phonon, four-phonon and isotope scattering, and wave-like tunnelling between branches, on forces from r²SCAN+rVV10", "program": "The DFT code, phono3py 4.13 and FourPhonon 1.3, with our own scripts for the force constants", "known_error": "In our tests near 300 K, some in PBEsol, crystals that were too anharmonic for this method or had imaginary modes came out at 0.3 to 4 times the measured value."}, "notes": ["Te and Se are ordered here on sites with like surroundings, over which a real sample may mix them at random. The conductivity is the ordered model's. Scattering by disorder is left out, so the disordered alloy's may be several times lower, above all where it mixes unlike masses.", "An element's sites are numbered in the order in which the structure lists them.", "Wavevectors q are in the reciprocal axes of the conventional cell.", "The values leave out spin–orbit coupling.", "The remaining notes are on the crystal's structure and ground state.", "The gap in r²SCAN+rVV10 is typically 20 to 30% too narrow, by our tests.", "With spin–orbit coupling a gap in r²SCAN+rVV10 is usually too narrow, so it needn't be nearer the real one than the gap without."], "caution": "Some of these results are doubtful; see the notes after them.", "structure": {"cell": {"a": 4.292, "b": 6.213, "c": 9.954, "alpha": 101.27, "beta": 98.02, "gamma": 95.71}, "sites": [["Te", "1a", 0, 0, 0], ["Te", "1a", 0.3267, 0.5529, 0.8576], ["Se", "1a", 0.1193, 0.5622, 0.3597], ["Se", "1a", 0.2708, 0.9002, 0.7171], ["Se", "1a", 0.2645, 0.2219, 0.4055], ["Se", "1a", 0.4219, 0.3339, 0.0748], ["Se", "1a", 0.8498, 0.7148, 0.5411], ["Se", "1a", 0.8767, 0.9728, 0.251], ["O", "1a", 0.3326, 0.8015, 0.0154], ["O", "1a", 0.7718, 0.6078, 0.887]], "relaxed_in": "r²SCAN+rVV10", "starting_structure": "a calculated one from the Alexandria database"}, "values": {"conductivity_W_per_m_K": null}, "ground_state": {"method": "r²SCAN+rVV10", "program": "dft", "energy_above_hull_meV_per_atom": 111, "magnetic_order": "none"}, "notes_on_the_results": {"notes": ["The conductivity isn't settled, since at 600 K the calculated widths of its phonons are on average 16.7% of their frequencies, counting none as over 100%, and we trust this perturbation theory only up to 8%. Without four-phonon scattering, whose calculated rates are unsure once they are so high, the mean width would be 10.6%. The fitted force constants give no imaginary phonon.", "The solution itself came to 0.44 W/(m K), as a mean over directions. That and the figures below may be far off, and count as no values. In our tests, crystals that were too anharmonic mostly came out at 0.4 to 0.9 times their measured conductivities, but CuI at 4 times. The force constants were fitted to the forces in 296 randomly displaced supercells, with Born charges found by perturbation theory with r²SCAN.", "By direction, the solution came to 0.44 W/(m K) along a, 0.48 along b and 0.39 along c, and its principal values are 0.38, 0.44 and 0.51. The lowest lies 18° from c.", "The heat capacity is 1.58 MJ/(m³ K). In displacements as large as classical thermal motion's, the cubic forces are 25% of the harmonic ones. The strongest bonds set that figure, which says little of a loosely held atom. Over all the modes, most of which carry little heat, the phonons' widths are on average 16.7% of their frequencies, and would be 10.6% without four-phonon scattering. Four-phonon collisions make 23% of the scattering of those that carry the heat.", "Half of the heat is carried by phonons below 23 cm⁻¹, and nine tenths below 86, in a spectrum that reaches 724 and whose widest gap runs from 301 to 478. Half is carried by free paths of over 5.8 nm, in modes that hold 0.59% of the heat capacity. Half is carried by phonons that are faster than 1.5 km/s, and half by those that live longer than 3.7 ps. These medians follow whichever modes still carry the heat, so more scattering can raise them.", "By frequency, in steps of 20 cm⁻¹ from zero, the shares of the heat are 40, 35, 10, 3, 2, 1, 1, 0, 1 and 1%, with 5% above 200. By branch, counted from the lowest at each wavevector, the first 6 carry 23, 28, 27, 4, 4 and 2%, and the other 24 together 13%.", "These are the 8 modes with the largest shares of the heat on this mesh of 945 wavevectors, each with its number of equivalent wavevectors, its frequency, speed and lifetime, and their joint share: branch 1 at q = (0, 0, 1/7), ×2, 8 cm⁻¹, 1.9 km/s, 36 ps, 3.3%; branch 3 at q = (0, 1/9, 0), ×2, 17 cm⁻¹, 2.7 km/s, 10 ps, 2.5%; branch 2 at q = (0, 1/9, 0), ×2, 11 cm⁻¹, 1.7 km/s, 23 ps, 2.2%; branch 3 at q = (0, 0, 1/7), ×2, 12 cm⁻¹, 2.4 km/s, 15 ps, 2.1%; branch 1 at q = (0, 1/9, −1/7), ×2, 7 cm⁻¹, 1.4 km/s, 28 ps, 1.7%; branch 3 at q = (1/15, 0, 0), ×2, 15 cm⁻¹, 2.7 km/s, 7.4 ps, 1.6%; branch 3 at q = (0, 1/9, −1/7), ×2, 21 cm⁻¹, 2.8 km/s, 6.5 ps, 1.6%; branch 2 at q = (0, 0, 1/7), ×2, 9 cm⁻¹, 1.8 km/s, 19 ps, 1.5%. The modes nearest Γ also stand for the longer waves that the mesh misses, so their shares, and those of the lowest frequencies, depend on the mesh. The four-phonon rates are sampled at random, so the lifetime and share of a mode that is scattered mostly that way can be far off.", "It would be 17% higher without four-phonon scattering, the same with one isotope of each element, and the same by relaxation times. Tunnelling between modes gives 54% of it, or 0.24 W/(m K), which is left out of the shares of the heat above. Our own correction for the longest sound waves, which phono3py's mesh samples poorly, gives 7% of the conductivity. In grains of 100 nm, whose walls scatter every phonon, it is 0.42 W/(m K), or 95% as much. That includes 0.24 W/(m K) of tunnelling, which was calculated again with the walls' scattering added to the modes' widths. Of the heat in those grains, tunnelling aside, half is carried below 25 cm⁻¹ and nine tenths below 101, and the lowest three branches carry 74%. With tunnelling, the conductivity within such a grain is 0.43 W/(m K) along a, 0.45 along b and 0.37 along c. Tunnelling isn't calculated again for the mean values without four-phonon scattering and with one isotope of each element, but is held at 0.24 W/(m K).", "By the fitted force constants, the lowest optical mode at Γ is 39 cm⁻¹, moving the atoms mostly along b, with 66% of its kinetic energy on Se (20% on Se1 and 20% on Se3) and 31% on Te (18% on Te2 and 13% on Te1); and the lowest mode of the waves that double the cell, at q = (1/2, 0, 1/2), is 15 cm⁻¹, with 72% of its kinetic energy on Te (43% on Te1 and 29% on Te2) and 19% on Se. Under 40 cm⁻¹ the fit can be off by tens of cm⁻¹, and can hide a weak instability. A mode can be low because its atoms are heavy, so these shares needn't show which atom is held most loosely.", "At 600 K its phonons are strongly damped. Heat then also shifts their frequencies, which is left out, and can change the value by a third or more.", "In its harmonic spectrum, by frozen waves, a mode at Γ or on the zone's boundary is too soft, beside the calculation's noise, to be sure of its frequency or that it's real."]}, "run_times": {"this_property": ["Drawing of randomly displaced supercells: 3 s on 4 vCPUs (Intel Xeon).", "r²SCAN+rVV10 single point, 239 runs: from 15 s (30 atoms, 8 k-points) to 3.8 min (50 atoms, 2×2×2 k-mesh) on 4 vCPUs, summing to 3.0 h.", "r²SCAN+rVV10 single point, 3 runs (50 atoms): from 4 s (12 k-points) to 4 s (24 k-points) on one H100 GPU, summing to 12 s.", "r²SCAN+rVV10 single point, 58 runs: from 6 s (30 atoms, 12 k-points) to 23 s (50 atoms, 8 k-points) on 16 vCPUs, summing to 13 min.", "r²SCAN DFPT permittivity and Born charges with their ground state (10 atoms, 80 k-points, further k-points of its own for the field's response): 6 s on one H100 GPU.", "phono3py and FourPhonon, phonon Boltzmann transport with three-phonon scattering and randomly sampled four-phonon processes, after a fit of force constants to given forces (10 atoms, 945 three-phonon q-points): 13 min on 16 vCPUs (Intel Xeon).", "Together these used 19 vCPU-hours and 18 s of an H100."]}}